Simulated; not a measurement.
{"formula": "K2S2O7", "space_group": "C2/c", "property": "phonon spectrum", "method": {"name": "harmonic phonons by finite displacements in r²SCAN", "program": "The DFT code for the forces and phonopy 4.13 for the interpolation, with our own scripts for the force constants and sums", "known_error": "In our tests of r²SCAN on insulators without moments, the highest optical frequency at Γ, without any longitudinal shift, was typically 1.3% from the measured one (91 crystals) and the entropy at 298 K 1.2% (62), with nine in ten within about 6 and 4%, but one soft polar mode was 30% too low."}, "notes": ["The force constants are from frozen waves at 6 distinct wavevectors, on a superlattice that is at least 14 Å across.", "The LO–TO splitting is from Born charges and ε∞ found by perturbation theory with r²SCAN.", "The optical frequencies at Γ are without the shift of the longitudinal modes.", "The sums over the modes are given whether or not the crystal survives to each temperature, and leave out anharmonicity and thermal expansion.", "An instability between the calculated wavevectors could be missed, as could a weak one to a uniform strain.", "The Debye temperature is that of a Debye spectrum with the same mean frequency, and can lie far from the usual one, which rests on the sound waves.", "The dispersion's lines are in the reciprocal axes of the conventional cell, and run from Γ up to the wave that doubles the primitive cell. A point with * is interpolated, which is least sure for the lowest branches, and can make a real mode imaginary. At ζ = 0 the longitudinal modes have their shift for that direction.", "Wavevectors q are in the reciprocal axes of the conventional cell.", "The remaining notes are on the crystal's structure and ground state.", "The gap in r²SCAN is typically 20 to 30% too narrow, by our tests."], "structure": {"cell": {"a": 12.314, "b": 7.306, "c": 7.285, "beta": 93.42}, "sites": [["K", "8f", 0.147, 0.148, 0.3564], ["S", "8f", 0.1026, 0.3189, 0.8604], ["O", "4e", 0, 0.5757, 0.25], ["O", "8f", 0.057, 0.2113, 0.0046], ["O", "8f", 0.1523, 0.2054, 0.7246], ["O", "8f", 0.1682, 0.473, 0.9229]], "relaxed_in": "r²SCAN", "starting_structure": "a measured one from the Crystallography Open Database"}, "values": {"has_imaginary_modes": false, "highest_frequency_cm-1": 1343, "optical_frequencies_at_gamma_cm-1": [39, 63, 66, 67, 76, 83, 86, 90, 93, 93, 96, 116, 116, 123, 124, 124, 135, 140, 145, 160, 160, 163, 171, 176, 178, 198, 206, 313, 315, 319, 321, 326, 331, 448, 455, 508, 513, 545, 550, 550, 551, 555, 573, 578, 588, 642, 644, 724, 727, 727, 737, 1042, 1042, 1095, 1099, 1232, 1243, 1244, 1258, 1280, 1286, 1289, 1290], "highest_longitudinal_frequency_at_gamma_cm-1": 1343, "frequencies_at_zone_boundary_cm-1": {"q = (1, 0, 0)": [30, 31, 36, 43, 53, 73, 77, 84, 90, 92, 94, 95, 100, 100, 106, 114, 115, 124, 138, 142, 149, 152, 158, 163, 165, 165, 168, 174, 200, 202, 309, 314, 322, 323, 326, 328, 452, 452, 510, 513, 545, 547, 551, 552, 554, 575, 588, 605, 644, 644, 724, 734, 735, 778, 1043, 1051, 1095, 1099, 1234, 1242, 1242, 1262, 1273, 1286, 1297, 1313], "q = (0, 0, 1/2)": [42, 42, 49, 49, 58, 58, 78, 78, 83, 83, 99, 99, 108, 108, 112, 112, 120, 120, 130, 130, 141, 141, 162, 162, 168, 168, 177, 177, 202, 202, 315, 315, 320, 320, 328, 328, 451, 451, 510, 510, 550, 550, 551, 551, 569, 569, 590, 590, 643, 643, 730, 730, 736, 736, 1043, 1043, 1097, 1097, 1236, 1236, 1273, 1273, 1288, 1288, 1293, 1293], "q = (1/2, 1/2, 0)": [43, 46, 48, 64, 75, 78, 79, 84, 86, 88, 92, 96, 100, 101, 111, 112, 120, 124, 128, 130, 150, 152, 159, 161, 164, 168, 170, 170, 200, 209, 312, 314, 319, 321, 326, 328, 450, 453, 511, 512, 548, 548, 551, 554, 568, 571, 580, 586, 643, 644, 727, 728, 737, 747, 1044, 1044, 1097, 1099, 1235, 1238, 1248, 1253, 1277, 1284, 1301, 1335], "q = (1, 0, 1/2)": [45, 45, 61, 61, 68, 68, 80, 80, 85, 85, 100, 100, 103, 103, 111, 111, 118, 118, 134, 134, 150, 150, 154, 154, 162, 162, 173, 173, 200, 200, 312, 312, 321, 321, 327, 327, 452, 452, 512, 512, 547, 547, 552, 552, 573, 573, 585, 585, 645, 645, 723, 723, 754, 754, 1046, 1046, 1097, 1097, 1232, 1232, 1258, 1258, 1288, 1288, 1302, 1302], "q = (1/2, 1/2, 1/2)": [48, 59, 64, 65, 76, 79, 81, 82, 88, 88, 96, 98, 105, 108, 113, 114, 117, 120, 132, 135, 142, 146, 154, 158, 162, 163, 169, 171, 202, 206, 312, 315, 320, 321, 326, 329, 450, 452, 510, 511, 545, 548, 550, 551, 554, 582, 584, 588, 642, 645, 721, 728, 736, 752, 1042, 1045, 1097, 1097, 1232, 1236, 1253, 1257, 1273, 1294, 1295, 1332]}, "dispersion_cm-1": {"(ζ, 0, 0)": {"ζ = 0": [0, 0, 0, 39, 66, 67, 67, 76, 83, 86, 90, 93, 96, 98, 116, 117, 123, 124, 135, 140, 145, 148, 160, 163, 165, 171, 178, 182, 198, 206, 313, 315, 319, 321, 326, 332, 448, 455, 508, 513, 550, 550, 550, 555, 573, 576, 588, 603, 642, 644, 727, 727, 737, 779, 1042, 1051, 1095, 1099, 1232, 1244, 1256, 1258, 1280, 1286, 1289, 1304], "ζ = 1/2*": [18, 24, 42, 55, 57, 58, 66, 82, 87, 89, 91, 94, 98, 98, 109, 110, 119, 124, 137, 145, 147, 153, 155, 163, 165, 167, 172, 178, 200, 203, 312, 314, 320, 322, 327, 330, 450, 454, 509, 513, 548, 549, 552, 553, 560, 575, 588, 604, 643, 644, 724, 732, 736, 779, 1043, 1051, 1095, 1099, 1235, 1239, 1250, 1261, 1274, 1286, 1295, 1309], "ζ = 1": [30, 31, 36, 43, 53, 73, 77, 84, 90, 92, 94, 95, 100, 100, 106, 114, 115, 124, 138, 142, 149, 152, 158, 163, 165, 165, 168, 174, 200, 202, 309, 314, 322, 323, 326, 328, 452, 452, 510, 513, 545, 547, 551, 552, 554, 575, 588, 605, 644, 644, 724, 734, 735, 778, 1043, 1051, 1095, 1099, 1234, 1242, 1242, 1262, 1273, 1286, 1297, 1313]}, "(0, ζ, 0)": {"ζ = 0": [0, 0, 0, 39, 63, 67, 69, 76, 83, 86, 90, 93, 96, 101, 116, 117, 123, 124, 125, 135, 140, 148, 160, 163, 171, 176, 178, 195, 198, 210, 313, 315, 319, 321, 326, 331, 448, 455, 508, 517, 545, 550, 550, 551, 555, 573, 578, 588, 643, 644, 725, 727, 736, 737, 1042, 1042, 1099, 1099, 1232, 1243, 1244, 1258, 1280, 1286, 1290, 1343], "ζ = 1/2*": [35, 46, 51, 69, 73, 74, 76, 85, 85, 91, 93, 95, 102, 103, 111, 112, 123, 124, 127, 129, 147, 152, 158, 162, 163, 168, 170, 173, 200, 209, 311, 315, 319, 322, 325, 329, 449, 454, 510, 513, 542, 548, 551, 553, 554, 576, 584, 589, 642, 644, 724, 735, 738, 742, 1043, 1045, 1097, 1099, 1233, 1241, 1245, 1253, 1273, 1288, 1301, 1335], "ζ = 1": [30, 31, 36, 43, 53, 73, 77, 84, 90, 92, 94, 95, 100, 100, 106, 114, 115, 124, 138, 142, 149, 152, 158, 163, 165, 165, 168, 174, 200, 202, 309, 314, 322, 323, 326, 328, 452, 452, 510, 513, 545, 547, 551, 552, 554, 575, 588, 605, 644, 644, 724, 734, 735, 778, 1043, 1051, 1095, 1099, 1234, 1242, 1242, 1262, 1273, 1286, 1297, 1313]}, "(0, 0, ζ)": {"ζ = 0": [0, 0, 0, 39, 64, 66, 67, 76, 83, 86, 90, 93, 96, 96, 116, 117, 123, 124, 126, 140, 145, 145, 160, 163, 167, 171, 178, 194, 198, 206, 313, 315, 319, 321, 326, 331, 448, 455, 508, 513, 550, 550, 550, 555, 565, 573, 588, 593, 642, 644, 727, 727, 737, 743, 1042, 1045, 1095, 1099, 1232, 1244, 1258, 1280, 1285, 1286, 1289, 1303], "ζ = 1/4*": [24, 25, 45, 51, 60, 60, 72, 77, 82, 82, 94, 96, 98, 102, 114, 117, 118, 122, 131, 139, 141, 144, 160, 163, 165, 171, 175, 188, 200, 205, 314, 315, 319, 321, 327, 330, 448, 453, 509, 512, 550, 550, 551, 553, 566, 572, 589, 592, 642, 643, 727, 731, 734, 741, 1042, 1044, 1096, 1098, 1233, 1240, 1264, 1280, 1284, 1288, 1289, 1301], "ζ = 1/2": [42, 42, 49, 49, 58, 58, 78, 78, 83, 83, 99, 99, 108, 108, 112, 112, 120, 120, 130, 130, 141, 141, 162, 162, 168, 168, 177, 177, 202, 202, 315, 315, 320, 320, 328, 328, 451, 451, 510, 510, 550, 550, 551, 551, 569, 569, 590, 590, 643, 643, 730, 730, 736, 736, 1043, 1043, 1097, 1097, 1236, 1236, 1273, 1273, 1288, 1288, 1293, 1293]}}, "density_of_states": {"bin_width_cm-1": 100, "percent_of_modes": [19, 24, 2, 9, 3, 15, 3, 6, 0, 0, 6, 0, 10, 2]}, "mean_frequency_cm-1": 463, "mean_frequency_by_element_cm-1": {"K": 122, "S": 665, "O": 502}, "debye_temperature_of_the_mean_frequency_K": 887, "widest_gap_cm-1": 243, "branch_groups": [{"branches": 30, "range_cm-1": [0, 211], "kinetic_energy_percent": {"O": 49, "K": 40, "S": 11}}, {"branches": 6, "range_cm-1": [309, 332], "kinetic_energy_percent": {"O": 88, "S": 12}}, {"branches": 2, "range_cm-1": [448, 456], "kinetic_energy_percent": {"O": 100}}, {"branches": 2, "range_cm-1": [508, 517], "kinetic_energy_percent": {"O": 94}}, {"branches": 8, "range_cm-1": [542, 609], "kinetic_energy_percent": {"O": 73, "S": 27}}, {"branches": 2, "range_cm-1": [642, 645], "kinetic_energy_percent": {"O": 76, "S": 24}}, {"branches": 4, "range_cm-1": [720, 799], "kinetic_energy_percent": {"O": 72, "S": 28}}, {"branches": 2, "range_cm-1": [1042, 1055], "kinetic_energy_percent": {"O": 95}}, {"branches": 2, "range_cm-1": [1095, 1100], "kinetic_energy_percent": {"O": 84, "S": 16}}, {"branches": 8, "range_cm-1": [1230, 1343], "kinetic_energy_percent": {"O": 55, "S": 45}}], "zero_point_energy_meV_per_atom": 86.0, "vibrational_free_energy_meV_per_atom": {"50 K": 86, "100 K": 83, "200 K": 70, "298 K": 50, "600 K": -43, "1000 K": -217}, "vibrational_entropy_J_per_K_mol_atoms": {"50 K": 2.9, "100 K": 8.0, "200 K": 16.2, "298 K": 22.3, "600 K": 35.9, "1000 K": 47.5}, "isochoric_heat_capacity_J_per_K_mol_atoms": {"50 K": 5.2, "100 K": 9.5, "200 K": 14.0, "298 K": 17.0, "600 K": 21.5, "1000 K": 23.5}, "isochoric_specific_heat_at_298_K_J_per_g_K": 0.734, "mean_on_site_force_constant_N_per_m": {"K": 39, "S": 1249, "O": 380}, "rms_displacement_along_one_axis_at_298_K_Å": {"K": 0.158, "S": 0.128, "O": 0.162}, "rms_displacement_along_one_axis_at_0_K_Å": {"K": 0.065, "S": 0.05, "O": 0.071}, "rms_displacement_by_axis_at_298_K_Å": {"K": {"a": 0.159, "b": 0.174, "c": 0.14}, "S": {"a": 0.12, "b": 0.14, "c": 0.123}, "O": {"a": 0.154, "b": 0.172, "c": 0.16}}}, "measured": ["Measured: standard entropy 255 J/(mol K) (298 K).", "Measured: standard entropy 255 J/(mol K), or 23.2 J/(K·mol of atoms) (298 K)."], "ground_state": {"method": "r²SCAN", "program": "dft", "energy_above_hull_meV_per_atom": 0, "magnetic_order": "none"}, "notes_on_the_results": {"notes": ["The zone's boundary is listed only where a wave doubles the cell. The softest mode there has 46% of its kinetic energy on K, 42% on O and 12% on S."]}, "run_times": {"this_property": ["r²SCAN single point (22 atoms, 48 k-points): 24 s on 4 vCPUs (AMD EPYC).", "r²SCAN single point, 151 runs: from 8 s (22 atoms, 48 k-points) to 33 s (44 atoms, 24 k-points) on 16 vCPUs, summing to 43 min.", "r²SCAN DFPT permittivity and Born charges with their ground state (22 atoms, 36 k-points, further k-points of its own for the field's response): 14 s on 16 vCPUs (AMD EPYC).", "phonopy, phonon spectrum and thermal properties from given force constants (22 atoms): 5 s on 4 vCPUs (AMD EPYC).", "phonopy, phonon density of states from given force constants (22 atoms): 3 s on 4 vCPUs (AMD EPYC).", "phonopy, phonon dispersion from given force constants (22 atoms): 1 s on 4 vCPUs (AMD EPYC).", "Together these used 11 vCPU-hours."]}}